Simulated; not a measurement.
{"formula": "LaRuSn2", "space_group": "Cmcm", "property": "Bader charges", "method": {"name": "r²SCAN, with Bader's analysis of the density", "program": "our DFT code", "known_error": "In our tests on over 100 crystals, our DFT code's and VASP's mean charges of an element differed by 0.01 e in the median, and by about 0.3 e at most, in perchlorates, where our DFT code's match a calculation with all the electrons."}, "notes": ["A Bader charge is not an oxidation state: in a salt it's usually smaller, and in an alloy it also counts how the atoms share the space.", "Our own script averages the atoms' charges, and gives any maximum of the density on a bond between two like atoms of a non-metal or metalloid to those atoms.", "Electrons between the atoms, as in an electride, count as an atom's unless the density has a maximum there.", "The values leave out spin–orbit coupling."], "caution": "The crystal's structure or ground state is in some doubt; see the notes after the results.", "values": {"mean_charges_e": {"La": 1.44, "Ru": -1.03, "Sn": -0.2}, "mean_basin_volumes_Å3": {"La": 22.9, "Ru": 22.0, "Sn": 24.7}}, "structure": {"cell": {"a": 4.397, "b": 11.239, "c": 7.636}, "sites": [["La", "4c", 0, 0.0673, 0.25], ["Ru", "4c", 0, 0.7868, 0.25], ["Sn", "8f", 0, 0.3499, 0.0505]], "relaxed_in": "r²SCAN", "starting_structure": "a calculated one from the Alexandria database"}, "ground_state": {"method": "r²SCAN", "program": "our DFT code", "energy_above_hull_meV_per_atom": 18, "magnetic_order": "none"}, "notes_on_the_results": {"notes": ["The remaining notes are on the crystal's structure and ground state.", "Learned potentials relaxed some other structures of this formula and put them higher, and DFT didn't calculate them, so one may still be lower."]}, "run_times": {"this_property": ["Our DFT code, r²SCAN single point with Bader charges (8 atoms, 540 k-points): 49 s on 4 vCPUs (AMD EPYC)."]}}